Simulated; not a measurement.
{"formula": "Zn4V2O9", "space_group": "P2_1", "property": "point defect", "of": {"defect": "Li on Zn's site", "site": ["Zn", "2a", 0.2607, 0.3816, 0.7376]}, "method": {"name": "HSE06 supercell at one k-point, with the atoms held where r²SCAN left them after a search in PBEsol, and corrected for its size", "program": "VASP 6.6.1, with our DFT code for the band gap and the permittivities, and pydefect 0.10.1 for the correction", "known_error": "Only two deep acceptors' levels were checked, which were 0.06 and 0.13 eV deeper than measured; it binds localised holes less deeply than our study in r²SCAN, by up to 2 eV in the widest gaps."}, "notes": ["This Li has no valence electron left to give once the defect's charge is −1, so at +1 the further holes are on the host's atoms, some of which may have formed a new bond. Only the nearest neighbours are listed, so longer bonds may be left out.", "In such a compound of V, HSE06's gap may be too wide as well as too narrow, and the levels' depths err with it.", "The remaining notes are on the crystal's structure and ground state.", "In our tests on thirteen oxides of pentavalent V, the gap in r²SCAN was from 13% narrower than the measured one to 30% wider, and more often wider."], "caution": "Some of these results are doubtful; see the notes after them.", "structure": {"cell": {"a": 9.668, "b": 8.135, "c": 10.326, "beta": 117.27}, "sites": [["Zn", "2a", 0.0635, 0, 0.2366], ["Zn", "2a", 0.0664, 0.3882, 0.2273], ["Zn", "2a", 0.1936, 0.7517, 0.0823], ["Zn", "2a", 0.2518, 0.0068, 0.7402], ["Zn", "2a", 0.2607, 0.3816, 0.7376], ["Zn", "2a", 0.285, 0.7031, 0.3885], ["Zn", "2a", 0.3976, 0.4536, 0.2069], ["Zn", "2a", 0.4403, 0.0301, 0.2824], ["V", "2a", 0.0425, 0.7037, 0.5565], ["V", "2a", 0.144, 0.1748, 0.0035], ["V", "2a", 0.3598, 0.1894, 0.5202], ["V", "2a", 0.4678, 0.6776, 0.9696], ["O", "2a", 0.0115, 0.1824, 0.0794], ["O", "2a", 0.0581, 0.878, 0.6616], ["O", "2a", 0.0796, 0.5307, 0.6683], ["O", "2a", 0.0716, 0.3144, 0.8707], ["O", "2a", 0.131, 0.1964, 0.6013], ["O", "2a", 0.1377, 0.9768, 0.9455], ["O", "2a", 0.1848, 0.718, 0.5096], ["O", "2a", 0.1863, 0.1892, 0.3658], ["O", "2a", 0.2214, 0.5411, 0.2342], ["O", "2a", 0.2591, 0.8911, 0.2555], ["O", "2a", 0.3205, 0.2277, 0.1486], ["O", "2a", 0.3456, 0.195, 0.8852], ["O", "2a", 0.3461, 0.6294, 0.0454], ["O", "2a", 0.3825, 0.3713, 0.6076], ["O", "2a", 0.3972, 0.0253, 0.6404], ["O", "2a", 0.4154, 0.8555, 0.878], ["O", "2a", 0.4482, 0.5263, 0.8454], ["O", "2a", 0.4987, 0.1765, 0.4597]], "relaxed_in": "r²SCAN", "starting_structure": "a measured one from the Crystallography Open Database"}, "values": {"host_band_gap_eV": 3.99, "stable_charges": [1, -1], "further_charges_may_be_stable": true, "transition_levels": [{"charges": "+1/-1", "above_valence_band_eV": 0.7, "below_conduction_band_eV": 3.3}]}, "ground_state": {"method": "r²SCAN", "program": "our DFT code", "energy_above_hull_meV_per_atom": 8, "magnetic_order": "none"}, "notes_on_the_results": {"notes": ["Charges from +1 to −1 were calculated, in a supercell of 120 atoms whose images lie 10.4 Å apart. There, at one mean-value k-point, away from Γ, VASP relaxed ten defect structures with PBEsol, and then, with r²SCAN, the best at each charge that the defect held. A relaxation stops, often at its first step in the second functional, once it is predicted to gain under 4 meV more in the first or 8 meV in the second, and that gain is counted. One that runs out of steps may have up to 50 meV left. The size correction (after Kumagai and Oba) uses a static permittivity of 10.6 to 14.1 by axis. Of three sites it is on the one that is lowest at a charge of −1, by 0.04 and 0.28 eV in PBEsol. Its other charges were started only there, and on another site its levels may differ. Of the eight sites that Zn has, only three were calculated.", "VASP then ran HSE06 on three of the defect's structures and on the perfect cell, with the atoms held. Those are the states that were stable in r²SCAN or might become so, and the hybrid hasn't tested any other charge. The valence-band top is the perfect cell's highest level, moved by r²SCAN's step from its k-point to the true top, and the gap of 4.0 eV is HSE06's by our DFT code.", "As the Fermi level rises through the gap, the defect's charge goes from +1 to −1. (+1/−1) lies 0.70 eV above the valence-band top and 3.30 eV below the conduction-band bottom. It takes more than one electron at once, but there the charge 0 lies 0.08 eV higher, so near that a negative U isn't shown.", "Counting from the valence-band top, the study from r²SCAN's energies, in the same gap, has (+1/0) unsettled at 0.31 eV; (0/−1) at 0.86 eV. That study's energy at a charge of 0 isn't plain r²SCAN's, whose self-interaction tends to spread a carrier. The trapped hole's energy is taken from its orbital, as calculated in the same structure without that carrier.", "At a charge of −1, it has 5 O at 1.99 to 2.28 Å, where Zn had 5 O at 1.98 to 2.16 Å. At a charge of +1, it has 4 O at 1.89 to 2.11 Å, where Zn had 5 O at 1.98 to 2.16 Å (of which 1 O is now 2.49 Å away), and lies 0.4 Å off the site, and one O atom has moved 1.2 Å off its site.", "At a charge of +1, HSE06 leaves a force of 0.8 eV/Å, net of any in the perfect cell, on an atom, so that state might gain up to some tenths of an eV by relaxing. With self-interaction taken out, the study in r²SCAN traps a hole 0.86 eV from the valence-band top, at a charge of 0. Methods can differ by half an eV or more on such a carrier, even on one structure."]}, "run_times": {"this_property": ["Our DFT code, r²SCAN single point (60 atoms, 16 k-points): 45 s on 4 vCPUs (Intel Xeon 6975P-C).", "Our DFT code, HSE06 single point with band energies (60 atoms, 20 k-points, bands at 2 k-points): 34 min on 32 vCPUs (AMD EPYC).", "Our DFT code, r²SCAN single point with band energies (60 atoms, 30 k-points, bands at 4 k-points): 80 s on 4 vCPUs (AMD EPYC 9R45).", "Our DFT code, r²SCAN DFPT Γ-point phonons, permittivity and Born charges with their ground state (60 atoms, 24 k-points, further k-points of its own for the field's response): 14 min on 16 vCPUs (AMD EPYC).", "pydefect, finite-size charge corrections, 19 runs: 2 to 5 s each on 4 vCPUs, summing to 59 s.", "Its runs, timed or not, include those on the perfect crystal, and the semilocal search for the defect's structures."]}}